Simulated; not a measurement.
{"film": "amorphous In–Ga–Zn oxide (In:Ga:Zn = 1:1:2)", "defect": "an oxygen vacancy", "method": "Plane-wave PAW DFT in VASP 6.6.1, with the potentials In_d, Ga_d_GW, Zn, O and H, at 450 eV, in a periodic amorphous cell of about 72 metal atoms, made self-consistent at the one k-point (¼, ¼, ¼). Each run begins with a rough one in PBEsol, which in a charged cell gives a BRMIX warning, as it starts from neutral atoms. Every run is a single point at a structure that r²SCAN relaxed in our DFT code, in a cell that a learned potential had quenched. A defect's structure is a minimum from a search about one site. It needn't be the lowest there, nor its charge the stable one. The cell has one defect for about 100 O, and a uniform background cancels any charge. Its O are matched to the perfect film's by the least movement, which also names any vacant site, and a distance from the defect is from the nearest of that site and its H. r²SCAN and LAK are meta-GGAs, and HSE06 is a screened hybrid. A shift is a core electron's binding energy, as XPS sees it, less its element's mean in the perfect cell. An initial-state shift has no hole, and is that of the depth of r²SCAN's 1s level, for the metals too. A shift with the hole comes from the cost in total energy of taking an electron from one atom's O 1s, In 3d, Ga 2p or Zn 2p shell and out of the cell, while the valence electrons relax, without spin, and the atoms and the other core electrons are held. That cost less the 1s level's depth is set against its mean over eight O, or two atoms of that metal, drawn at random from the perfect cell, and the difference is added to the initial-state shift. A defect's cell is aligned with the perfect one on the levels of the half of the atoms that lie furthest from the defect. The atoms described are any hydroxyl's O, the nearest metal to any H on metal and, where electrons are trapped, the nearby metal or pair of metals whose spheres gain most s electrons in r²SCAN. Beside an H, those must also match the metals that hold the electrons in our DFT code. If that leaves no O or no metal, the most changed one is added, which is that within 4 Å whose 1s level the defect moves most, up or down. In, Ga and Zn count as bonded to O within 2.65, 2.35 and 2.5 Å, and to H within 2.45, 2.2 and 2.25, and H to O within 1.3.", "film's_making": "The film is modelled by 8 cubic, periodic and stoichiometric cells of 162 atoms, with no surface and no hydrogen of their own. A learned potential cooled each from a melt, at 30 K/ps from 1,900 to 700 K, at no pressure. Most compositions were cooled more slowly, but those like this one then tend to crystallise. r²SCAN relaxed the cells to zero pressure, though a cube keeps a shear stress of about 1 GPa, and aged them: it put a vacancy (neutral, and +2) or a proton at each O, or a hydride beside each metal atom, relaxed, undid that and relaxed again, and kept any form that was over 0.04 eV lower with no O–O or metal–metal bond. A wider search can still find lower ones. A sputtered or ALD film isn't made so, and its structure may differ.", "known_errors": "An initial-state shift can have the wrong sign beside a defect: in our first 450 or so defects, r²SCAN's hole added 0.4 to 1.0 eV at a hydroxyl, and took 0.3 to 1.0 eV from a metal with trapped electrons, 0.2 ± 0.1 from a hydride's metal and 0.1 ± 0.2 from an O beside a vacancy. Beside a charged defect that was alone, with no free carriers, the shifts would be roughly 0.2 eV higher for each positive charge and lower for each negative one, which can be 100% of them, and that isn't added. The few drawn atoms leave the zero of the shifts with a hole unsure by about 0.04 eV, or 8% of a shift of 0.5 eV. In five defects' cells, a cutoff of 600 eV or four k-points moved r²SCAN's shifts by at most 0.01 eV, or 2% of their mean size. Between gases, such shifts were within about 5% of those of PySCF with all electrons, though each metal had only two or three gases. No larger cell was tried, and no second code has repeated a film.", "lab_check": "Against hydroxyls' measured O 1s shifts in eight crystalline hydroxides and oxyhydroxides, r²SCAN's were 14% (0.16 eV) off on average, mostly too small, which passes our bar of 25%. LAK's and HSE06's were 12% off. In amorphous InGaZnO₄, ZnGa₂O₄ and ZnAl₂O₄, seven separations of O 1s from a metal's line, less the same in that metal's own oxide, were 92% (0.23 eV) off in r²SCAN, which misses that bar, though the sources themselves scatter by 0.1 to 0.3 eV. The shifts of metal–metal bonds in GaSe and InSe had the right sign and were 33% too small, but are too few for a test. No shift at a vacancy or a hydride was checked.", "series": "XPS shifts: oxygen vacancies in amorphous In–Ga–Zn oxide (In:Ga:Zn = 1:1:2)", "cell": {"name": "cell 1, site 73", "atoms_with_no_defect": "In18 Ga18 Zn36 O90", "side_Å": 12.81, "film's_density_g/cm³": 5.67}, "charge": "0", "metals_about_the_vacant_site_in_the_perfect_film": "In2Zn2", "atoms_within_4_Å_of_the_defect_or_described_below,_by_their_numbers_in_this_cell,_xyz_in_Å": "the vacant site: 0.00 0.00 0.00; Zn 56: -0.49 -0.90 1.30; In 11: -1.08 -0.71 -1.25; In 16: -0.07 2.35 0.77; O 81: -0.69 0.85 2.26; Zn 65: 2.37 -0.20 1.00; O 142: 1.25 -1.81 1.43; O 159: 2.02 1.74 1.07; O 133: -0.05 2.63 -1.37; O 156: -0.27 -0.15 -3.15; O 102: 0.14 -2.73 -1.90; O 74: -2.25 -1.52 1.94; O 150: 3.35 -0.31 -0.67; O 103: -2.59 0.85 -2.11; Zn 55: 0.33 1.73 -2.99; In 1: 1.19 -3.29 -0.13; O 83: -2.19 2.74 0.42; Zn 52: -2.61 0.39 2.41; O 97: -2.73 -2.11 -1.46; Zn 36: -3.40 -1.90 0.41; Zn 41: -2.11 2.95 -1.51", "atoms": [{"line": "O 1s of atom 97", "is": "the most changed O within 4 Å", "neighbours_(and_how_many_O_each_metal_has)": "Ga at 1.86 Å (4 O), Zn at 1.99 Å (4 O), In at 2.17 Å (4 O), Zn at 2.21 Å (5 O)", "from_the_defect_Å": 3.74, "in_the_perfect_film": "Ga at 1.89 Å (4 O), Zn at 1.99 Å (4 O), In at 2.07 Å (5 O), Zn at 2.29 Å (5 O)", "moved_from_there_Å": 0.06, "initial-state_shift_in_r²SCAN_eV": -0.24, "of_which_the_change_from_the_perfect_film_eV": -0.41, "shift_with_the_hole_eV": {"r²SCAN": -0.32, "LAK": -0.33, "HSE06": -0.34}}, {"line": "In 3d of atom 11", "is": "a metal with a share of the trapped electrons", "neighbours": "O at 2.14, 2.17, 2.34 and 2.45 Å; nearest metal Zn at 2.62 Å", "from_the_defect_Å": 1.8, "in_the_perfect_film": "O at 2.04, 2.07, 2.09, 2.24 and 2.25 Å; nearest metal Zn at 2.98 Å", "moved_from_there_Å": 0.27, "s_electrons_gained_in_r²SCAN": 0.18, "initial-state_shift_in_r²SCAN_eV": 0.23, "of_which_the_change_from_the_perfect_film_eV": -0.04, "shift_with_the_hole_eV": {"r²SCAN": -0.37, "LAK": -0.35, "HSE06": -0.38}}], "other_atoms_within_4_Å": {"columns": "the atom (and its neighbours), its distance from the defect in Å, its initial-state shift in r²SCAN, and the change in that from the perfect film, in eV", "rows": ["Zn 56 (3 O, was 4 O) 1.65 0.63 0.38", "In 16 (5 O) 2.47 0.24 0.10", "O 81 (InZn3) 2.52 0.16 0.33", "Zn 65 (4 O) 2.59 0.14 0.12", "O 142 (InZn3) 2.62 0.61 0.16", "O 159 (InZn2) 2.87 -0.21 0.00", "O 133 (InZn3) 2.97 0.20 0.19", "O 156 (In2Zn2) 3.17 0.16 -0.04", "O 102 (In2GaZn) 3.33 0.31 -0.22", "O 74 (Zn4) 3.34 -0.06 -0.15", "O 150 (GaZn2) 3.43 -0.29 -0.01", "O 103 (In2GaZn) 3.45 0.04 -0.15", "Zn 55 (4 O) 3.47 0.37 0.08", "In 1 (5 O, was 6 O) 3.50 0.38 0.39", "O 83 (InGaZn) 3.53 -0.26 -0.07", "Zn 52 (4 O) 3.58 0.12 0.19", "Zn 36 (4 O) 3.92 -0.30 -0.20", "Zn 41 (5 O) 3.93 -0.07 -0.06"]}, "initial-state_shifts_in_r²SCAN_of_the_cell's_89_O": {"mean_change_from_the_perfect_film_of_the_11_within_4_Å_eV": -0.03, "greatest_eV": {"here": 0.84, "at_the_same_sites_in_the_perfect_film": 0.79}, "number_over_+0.8_eV": {"here": 1, "at_the_same_sites_in_the_perfect_film": 0}}, "mean_seconds_for_one_hole_on_16_vCPUs,_with_the_last_two_starting_from_r²SCAN's_orbitals": {"the start in PBEsol": 328, "r²SCAN": 608, "LAK": 726, "HSE06": 3228}, "run_times": ["r²SCAN ground state, with core levels and field gradients, in VASP, 2 runs (161 to 162 atoms): 448 to 581 s each on 16 vCPUs (AMD EPYC).", "single points with a core hole in r²SCAN, then LAK, then HSE06, in VASP, 2 runs (161 atoms): 4,519 to 5,265 s each on 16 vCPUs (AMD EPYC).", "LAK ground state, with core levels and field gradients, in VASP (161 atoms): 556 s on 16 vCPUs (Intel Xeon).", "HSE06 ground state, with core levels and field gradients, in VASP (161 atoms): 3,484 s on 16 vCPUs (AMD EPYC)."]}